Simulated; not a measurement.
{"formula": "SnF4", "space_group": "Ccce", "property": "spin–orbit splittings at the band edges", "method": {"name": "r²SCAN with spin–orbit coupling", "program": "dft", "known_error": "In our tests on 11 semiconductors with no atom heavier than tellurium, r²SCAN's split-off energies were typically 5% under the measured ones (in Carrier and Wei, arXiv:cond-mat/0403409), while its gaps are usually too narrow, and its spin splittings have had only one test against measurement (Sakano et al., arXiv:1205.3005)."}, "notes": ["The bands, and so the gap, were made self-consistent with spin–orbit coupling, with no atom moved.", "The crystal has an inversion, which with time reversal keeps every level twofold, so no band's spins are split.", "The remaining notes are on the crystal's structure and ground state.", "The gap of a halide in r²SCAN+rVV10 is typically 25 to 35% too narrow, by our tests."], "values": {"r²SCAN_gap_without_the_coupling_eV": 4.16, "r²SCAN_gap_with_the_coupling_eV": 4.17, "valence_top_at": "Γ", "conduction_bottom_at": "Γ", "valence_spin_splitting_meV": 0, "valence_spin_splitting_coefficient_α_eV_Å": 0, "conduction_spin_splitting_meV": 0, "conduction_spin_splitting_coefficient_α_eV_Å": 0}, "structure": {"origin_choice": 2, "cell": {"a": 4.89, "b": 9.775, "c": 4.853}, "sites": [["Sn", "4a", 0, 0.25, 0.25], ["F", "16i", 0.183, 0.1378, 0.5613]], "relaxed_in": "r²SCAN+rVV10", "starting_structure": "a calculated one from the Open Quantum Materials Database"}, "ground_state": {"method": "r²SCAN+rVV10", "program": "dft", "energy_above_hull_meV_per_atom": 54, "magnetic_order": "none"}, "notes_on_the_results": {"notes": ["Without the coupling, neither edge is a threefold level that lies clear of the other bands, so no split-off energy is given.", "The remaining notes are on the crystal's structure and ground state.", "The crystal's relaxation began in space group P2/c with 10 atoms in the primitive cell, and ended within 0.03 Å of the higher symmetry of space group Ccce.", "The crystal lies 54 meV per atom above another structure of this formula, a measured one (COD 1528582) in space group I4/mmm."]}, "run_times": {"this_property": ["r²SCAN single point, 2 runs (10 atoms): 9 s (96 k-points) and 22 s (336 k-points) on 4 vCPUs (Intel Xeon).", "r²SCAN single point with band energies (10 atoms, 96 k-points, bands at 180 k-points): 7 s on 16 vCPUs (Intel Xeon).", "r²SCAN single point with band energies (10 atoms, 96 k-points, bands at 5 k-points): 9 s on 4 vCPUs (Intel Xeon).", "r²SCAN+SOC single point with band energies (10 atoms, 96 k-points, with a search for the band edges over many further k-points): 9 s on 16 vCPUs (Intel Xeon).", "Together these used 6.9 vCPU-minutes."]}}